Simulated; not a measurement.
{"formula": "Tb7CoI12", "space_group": "R-3", "property": "refractive index and optical absorption", "method": {"name": "r²SCAN+rVV10 by independent particles, moved to HSE06's gap, without excitons, local fields, phonons or spin–orbit coupling", "program": "our DFT code", "known_error": "We have no test with 4f electrons held in the core, and in our tests on 54 other crystals with direct gaps over 1.2 eV, it missed the refractive index measured below the gap by 3% on average."}, "notes": ["If p, d or f levels of I form a band edge, spin–orbit coupling mixes them, which can brighten a weak or forbidden transition, though not one that parity forbids. The 4f electrons of Tb are held in the core, so every transition from or to them is missing, and the real crystal can absorb light below these onsets.", "Coordinates of k are in the reciprocal axes of the conventional cell.", "The remaining notes are on the crystal's structure and ground state.", "Tb is calculated as trivalent, with its 4f electrons held in the core, so their moment and levels are left out. Its PAW file is pslibrary's, regenerated with an added f projector that was set by agreement with VASP.", "The ground state's values with spin–orbit coupling are our DFT code's without it, plus the changes that VASP finds in r²SCAN, since our DFT code can't add it with our PAW files that hold 4f electrons in the core."], "caution": "Some of these results are doubtful; see the notes after them.", "values": {"refractive_index_at_long_wavelengths": 2.72, "electronic_permittivity": 7.41, "refractive_index_at_589_nm": 2.15, "refractive_index_at_589_nm_by_polarisation": {"across c": 1.99, "along c": 2.44}, "birefringence_at_long_wavelengths": 0.216, "birefringence_at_589_nm": 0.451, "abbe_number": null, "onset_of_direct_absorption_at_1_per_μm_eV": 0.7, "onset_above_band_gap_eV": 0.08, "onset_of_direct_absorption_at_10_per_μm_eV": 1.19, "direct_absorption_at_589_nm_per_μm": 6.6, "efficiency_of_an_ideal_solar_cell_0.5_μm_thick_by_direct_absorption_percent": 18.8}, "structure": {"cell": {"a": 15.34, "c": 10.715}, "sites": [["Tb", "3a", 0, 0, 0], ["Tb", "18f", 0.043, 0.1563, 0.3629], ["Co", "3b", 0, 0, 0.5], ["I", "18f", 0.0162, 0.5874, 0.1601], ["I", "18f", 0.0508, 0.1819, 0.8389]], "relaxed_in": "r²SCAN+rVV10", "starting_structure": "a calculated one from the Materials Project"}, "ground_state": {"method": "r²SCAN+rVV10", "program": "our DFT code", "energy_above_hull_meV_per_atom": 0, "magnetic_order_without_4f_moments": "none"}, "notes_on_the_results": {"notes": ["Every transition is moved up by 0.32 eV, which makes the least direct gap 0.65 eV, as in HSE06. The band gap in HSE06 is 0.62 eV, and without phonons nothing is absorbed between the two.", "The transition across r²SCAN+rVV10's least direct gap, at the zone-boundary point k = (0.5, 0, 0.5), is forbidden or nearly so: its Kane energy 2|p|²/m is under 0.01 eV. The first transition at that point whose mean Kane energy is 1 eV or more lies 3.00 eV higher.", "The polarisations' onsets lie close together: their spread, from where one reaches 1 per μm to where all do, is 0.04 eV.", "Up to 8 eV, the mean ε₂, smoothed by 0.1 eV, has peaks of 3.7 at 1.2 eV, 3.2 at 1.9 eV, 2.5 at 3.0 eV and 7.5 at 4.3 eV.", "Light of 589 nm lies above the direct gap, so the index there is the real part of a complex one, which we haven't tested and which can change fast with the wavelength. The mean index rises by 0.0175 from 656 to 486 nm, for an Abbe number of 66.5, which doesn't count, since the crystal absorbs at or near those wavelengths.", "Sunlight (AM1.5G) offers 61.5 mA/cm² above the band gap of 0.62 eV, of which a film 500 nm thick on a mirror, with no reflection at its front, absorbs 58.4. With only the radiative loss of a perfect absorber with that gap, a film's efficiency would be 18.8%.", "Where absorption is strong near so narrow a direct gap, a small error in that gap changes the index greatly, even at long wavelengths. So the index, the permittivity and any birefringence may be far off.", "If this gap lies between the filled and the empty d levels of Co, HSE06 may overstate it, since in pyrite it sets such levels over 1 eV farther apart than GW does (Zhang and Jiang, 2021, Front. Chem. 9, 747972). The onsets would then be too high, and the index too low.", "The onsets share the error of HSE06's gap. We have no test on a narrow gap among heavy atoms with 4f electrons in the core, and in our tests on 56 compounds of Tl, Pb or Bi, HSE06 without spin–orbit coupling missed the measured gap by 0.5 eV on average, and was usually too wide.", "The remaining notes are on the crystal's structure and ground state.", "The ground state's band edges weren't searched for again with spin–orbit coupling, so its gap with that may be too wide.", "In r²SCAN+rVV10, a gap as narrow as this crystal's is often half the real one, or less."]}, "run_times": {"this_property": ["Our DFT code, HSE06 single point with band energies, 2 runs (20 atoms, 3×3×3 k-mesh): 8.0 min (bands at 4 k-points) and 11 min (bands at 9 k-points) on 32 vCPUs (AMD EPYC).", "Our DFT code, HSE06 single point (20 atoms, 3×3×3 k-mesh): 3.7 min on 32 vCPUs (AMD EPYC).", "Our DFT code, r²SCAN+rVV10 single point with independent-particle optics (20 atoms, 54 k-points, 312 bands, k·p interpolation between the k-points): 63 s on 16 vCPUs (AMD EPYC).", "Our DFT code, r²SCAN+rVV10 single point with independent-particle optics (20 atoms, 54 k-points, 1 k-point for the optics, 68 empty bands): 45 s on 16 vCPUs (AMD EPYC).", "Together these used 13 vCPU-hours."]}}